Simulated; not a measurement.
{"step": "CH3OH* → CH2OH* + H*", "covered_by": "(MeCp)*, 3 in the cell, or 1.9 a nm²", "abbreviations": {"MeCp": "methylcyclopentadienyl, C6H7"}, "face": "Rh(111)", "about": "Part of a network of reactions for the thermal atomic layer deposition of Rh on itself. The slab was cut from the crystal at rev-vdW-DF2's lattice (a = 3.811 Å), and is 6.6 Å thick, with its lowest 50% of atoms held. In rev-vdW-DF2's tests of this slab with Cl, CO and an adatom, a finer k-mesh than the energies' moved an energy of adsorption by up to 0.01 eV (0.6%), a wider cell (where the site was the same) by 0.04 eV (2.1%), and more held layers by 0.06 eV (3.0%), where the percentages are of those energies' mean size. The clean slab has no moment in rev-vdW-DF2, but r²SCAN+rVV10 has a magnetic state that is 3 meV an atom lower, which isn't used.", "method": "Plane-wave PAW DFT in our DFT code. rev-vdW-DF2 made the structures and vibrations, from starts that learned potentials proposed, and r²SCAN+rVV10, optB88-vdW and RPBE are single points on those structures. optB88-vdW is close kin to rev-vdW-DF2, so their agreement shows little. RPBE has no dispersion, so it binds large fragments too weakly, to the slab and to each other. A star marks what is adsorbed. Energies are electronic, with no zero-point energy unless they say so. PET-MAD ran with D3 dispersion. The slab is Rh100, with its lowest 50 atoms held, in a cell of 1.57 nm² by 25 Å, with a dipole correction. Its k-mesh is 2×2 shifted for structures and 3×3 for energies, which are extrapolated from a Gaussian smearing of 0.2 eV. Each energy had a search for lower electronic states. rev-vdW-DF2's also tested for a magnet, and the other methods have spin only where it found one. In a bond or a structure the slab's atoms are marked (s) and the layer's (l), and z is from the slab's highest atom under the layer alone. Atoms count as bonded within 1.22 times the sum of their covalent radii plus 0.1 Å, and hollows of different stacking aren't told apart. Wavenumbers are with the slab held still, so by the reduced mass the stretch of a bond to one of its atoms is too low, by up to about half where that atom is much the lighter. The layer is held still too, so the stretch of a heavy atom's bond to one of its light atoms can be several times too low. The layer's copies are spectators, and whatever the equation names is added to them. Every structure has that same count, which stay whole on the slab but are arranged anew, and its energy is taken against the layer alone, as its own search arranged it, which needn't be the lowest way. What is added can squeeze the spectators into the rest of a small cell, which can cost more than on a wide face at this coverage. Only a metal atom that is added, bare or in a complex, may bond to spectators, and not if one of its ligands is their like. Any other bond to one counts as another species, and so as another step. Whether such a layer would form, or last at a process's temperature, isn't tested here. Each reactant and product is at its lowest found, in a cell of its own with the whole layer.", "the_layer_alone_in_rev-vdW-DF2": {"copies_by_their_bonds": {"C to 1 Rh (×5)": 3}}, "search": "The learned potential PET-MAD began 18 scans and 40 guesses with the bonds half made, tried tops in 64 further arrangements of the spectators, and refined the lowest. DFT tried 3 of its lowest paths, and a lower one may exist. Moves between sites, of the spectators too, are taken to be faster than the step.", "known_errors": ["Against 15 barriers of small molecules on Ru, Rh, Ir and NiAl, derived from measurements (three are those of functionals that match molecular beams, one of them RPBE), the mean absolute error was 0.41 eV (46% of the mean size) in rev-vdW-DF2, 0.50 (55%) in r²SCAN+rVV10, 0.35 (39%) in optB88-vdW and 0.16 (18%) in RPBE. On average rev-vdW-DF2 put the 7 from the gas 0.56 eV (77%) too low, the 5 splittings on the surface 0.29 eV (31%) too low and the 3 recombinations 0.28 eV (22%) too high. In rev-vdW-DF2, 29 differences between them of over 0.2 eV (0.87 on average) were 58% off, and 86% had the right sign. So rev-vdW-DF2 missed our pass mark (0.2 eV and 25%, with differences under 50% off and 85% right in sign). RPBE met it. Trends between faces are barely tested. No measured case had a halogen, a precursor or a large ligand, or was on Mo or a silicide.", "That check is of clean faces. Among spectators only two values were checked, water's binding among O on Ru and CO's barrier to burning among O on Rh (with 0.44 of a layer, against the measured 0.5), and the mean absolute error was 0.18 eV (20% of the mean size) in rev-vdW-DF2, 0.33 (37%) in r²SCAN+rVV10, 0.18 (21%) in optB88-vdW and 0.27 (30%) in RPBE. These are too few for a pass.", "A lower arrangement may exist. A fragment that is no step's reactant has seldom had such a start.", "Of 161 random states and tops on covered faces, a search twice as long from another seed found one lower by over 0.1 eV for 29 (18%), by 1.12 eV at most, and only a higher one for 25. It found one for 1 of the 2 that had none.", "In 14 random cases with no spin in the narrower cells, VASP's r²SCAN+rVV10 gave the saddles' heights over their two ends within 0.008 eV of this program's on average (1.0% of their mean size), and 0.04 eV at worst."], "outcome": "The top is a saddle that was converged on DFT's forces, with a negative curvature along its mode. DFT relaxations from its two sides gave the structures before and after it. Those could stop at 0.05 eV/Å, so either may be a shelf and no true minimum.", "top_above_the_reactants_eV": {"covered": {"rev-vdW-DF2": 0.6, "r²SCAN+rVV10": 0.56, "optB88-vdW": 0.72, "RPBE": 0.89, "range": "0.33 eV, 48% of their mean size (0.16 eV without RPBE)"}, "clean": {"rev-vdW-DF2": 0.68, "r²SCAN+rVV10": 0.65, "optB88-vdW": 0.79, "RPBE": 0.89}}, "top_above_the_free_molecule_eV": {"covered": {"rev-vdW-DF2": 0.09, "r²SCAN+rVV10": -0.03, "optB88-vdW": 0.13, "RPBE": 0.98, "range": "1.01 eV, 328% of their mean size (0.16 eV without RPBE)", "signs": "too near zero to tell"}, "clean": {"rev-vdW-DF2": 0.02, "r²SCAN+rVV10": -0.18, "optB88-vdW": 0.1, "RPBE": 0.86}}, "top_above_the_products_eV": {"covered": {"rev-vdW-DF2": 0.72, "r²SCAN+rVV10": 0.82, "optB88-vdW": 0.74, "RPBE": 0.57, "range": "0.25 eV, 35% of their mean size (0.10 eV without RPBE)"}, "clean": {"rev-vdW-DF2": 0.81, "r²SCAN+rVV10": 0.86, "optB88-vdW": 0.83, "RPBE": 0.78}}, "reaction_energy_eV": {"covered": {"rev-vdW-DF2": -0.12, "r²SCAN+rVV10": -0.26, "optB88-vdW": -0.02, "RPBE": 0.32, "range": "0.58 eV, 322% of their mean size (0.24 eV without RPBE)", "signs": "differ, but only by RPBE's"}, "clean": {"rev-vdW-DF2": -0.13, "r²SCAN+rVV10": -0.22, "optB88-vdW": -0.04, "RPBE": 0.12}}, "rise_of_the_top_from_the_clean_face_eV": {"rev-vdW-DF2": 0.07, "r²SCAN+rVV10": 0.14, "optB88-vdW": 0.03, "RPBE": 0.12, "range": "0.11 eV, of values near zero (0.11 eV without RPBE)", "signs": "too near zero to tell"}, "rates": {"about": "By transition-state theory, at kT/h over the highest in free energy of the top and the two sides, with no tunnelling, diffusion or count of equivalent paths. Where two fragments meet, a constant is per site, and is to be multiplied by both coverages. The adsorbate's atoms vibrate harmonically on a rigid slab, with imaginary modes and those under 50 cm⁻¹ raised to that, which understates the entropy of what is loosely bound. They leave out the layer's own vibrations and the entropy of its arrangements.", "°C": [200, 300, 400], "forward": {"rev-vdW-DF2_zero_point_change_to_the_top_eV": -0.15, "rev-vdW-DF2_prefactor_over_the_top_at_300_°C_per_s": "2.4e+11", "log10_rate_constant_per_s": {"rev-vdW-DF2": [6.5, 7.4, 8.0], "r²SCAN+rVV10": [7.0, 7.8, 8.3], "optB88-vdW": [5.3, 6.4, 7.1], "RPBE": [3.5, 4.9, 5.9], "range": [3.5, 2.9, 2.4], "range_without_RPBE": [1.7, 1.4, 1.2]}}, "backward": {"rev-vdW-DF2_zero_point_change_to_the_top_eV": -0.02, "rev-vdW-DF2_prefactor_over_the_top_at_300_°C_per_s": "3.0e+13", "log10_rate_constant_per_s": {"rev-vdW-DF2": [6.0, 7.4, 8.3], "r²SCAN+rVV10": [4.9, 6.5, 7.6], "optB88-vdW": [5.8, 7.2, 8.2], "RPBE": [7.6, 8.7, 9.4], "range": [2.7, 2.2, 1.8], "range_without_RPBE": [1.1, 0.9, 0.7]}}, "from_the_gas": {"about": "Of an ideal gas that is trapped at every collision, and then either leaves or takes this step, on 15 sites a nm². It assumes a free way to where the path begins, which may be a ready hole in the layer, so the real chance may be orders of magnitude lower.", "collisions_per_site_and_s_at_10_Pa": [14000.0, 13000.0, 12000.0], "log10_chance_per_collision_if_the_way_in_is_free": {"rev-vdW-DF2": [-3.5, -3.4, -3.3], "r²SCAN+rVV10": [-2.1, -2.3, -2.3], "optB88-vdW": [-3.8, -3.7, -3.5], "RPBE": [-12.9, -11.2, -9.9], "range": [10.8, 8.9, 7.6], "range_without_RPBE": [1.7, 1.4, 1.2]}}}, "in_rev-vdW-DF2": {"apart": {"CH3OH*": "no bond to the slab", "CH2OH*": "C to 1 Rh; O to 1 Rh", "H*": "H to 3 Rh"}, "along_the_path": {"before": {"eV_against_the_top_on_the_structures_mesh": -0.63, "parting_C1–H4_Å": 1.11, "bonded": "no bond to the slab"}, "top": {"eV_against_the_top_on_the_structures_mesh": 0.0, "parting_C1–H4_Å": 1.51, "bonded": "C to 1 Rh; H to 1 Rh"}, "after": {"eV_against_the_top_on_the_structures_mesh": -0.55, "parting_C1–H4_Å": 2.48, "bonded": "C to 1 Rh; H to 3 Rh"}}, "at_the_top": {"bonds_to_the_slab_Å": {"C1–Rh(s)": [2.27], "H4–Rh(s)": [1.65]}, "own_bonds_Å": {"C1–H2": 1.1, "C1–H3": 1.1, "C1–O5": 1.4, "O5–H6": 0.99}, "bader_charge_e": -0.05, "bader_charges_e": {"C1": 0.41, "H2": 0.03, "H3": 0.05, "H4": 0.01, "O5": -1.07, "H6": 0.52}, "work_function_eV": {"the_layer_alone": 3.85, "with_it": 3.93}, "wavenumbers_cm-1": "888i 79 85 117 195 363 477 525 704 1000 1106 1147 1328 1405 1760 2909 2991 3277", "to_the_nearest_spectators_Å": ["O5–H(l) 2.53", "H3–H(l) 2.77", "H6–H(l) 2.81"], "structure_Å": "C1 0.00 0.00 2.20; H2 0.38 -0.79 2.87; H3 0.71 0.84 2.19; H4 -0.10 -1.11 1.18; O5 -1.29 0.33 2.62; H6 -1.63 1.02 1.99; Rh(s) 0.17 -0.05 -0.06; H(l) -2.77 -1.71 2.38; H(l) 3.42 1.39 2.47; H(l) -3.17 3.34 2.35"}}, "notes": ["CH3OH* is bound differently on the clean face (O to 1 Rh), so the two faces' values are of unlike states.", "Some of the clean face's values are from a cell of another width."], "doubts": ["The barrier to getting through the layer from the gas has no estimate here, and may be what limits this step."], "run_times": ["a search for a fragment's layers with the learned potential PET-MAD (191 atoms): 3,828 s on 16 vCPUs (AMD EPYC).", "anneals by molecular dynamics, and relaxations with a learned potential, and not DFT (139 atoms): 109 s on one shared H100.", "relaxations with a learned potential, and not DFT (139 atoms): 2 s on one shared H100.", "rev-vdW-DF2 relaxation of a slab in our DFT code, 4 runs (139 atoms): 261 to 433 s each on 16 vCPUs (AMD EPYC).", "a run of our DFT code that needed more memory (139 atoms): 1,418 s on 16 vCPUs (AMD EPYC).", "rev-vdW-DF2 single point on a slab in our DFT code, with a search for lower electronic states (139 atoms): 635 s on 32 vCPUs (AMD EPYC).", "a search for a fragment's poses with the learned potential PET-MAD (106 atoms): 303 s on 16 vCPUs (AMD EPYC).", "a search for a step's saddles with the learned potential PET-MAD, 2 runs (106 to 145 atoms): 1,057 to 1,828 s each on 16 vCPUs (AMD EPYC, Intel Xeon).", "a search for a fragment's poses among spectators with the learned potential PET-MAD (145 atoms): 630 s on 16 vCPUs (AMD EPYC).", "rev-vdW-DF2 search for a saddle and its ends in our DFT code, with the learned potential PET-MAD choosing the steps (145 atoms): 2,318 s on 16 vCPUs (Intel Xeon).", "rev-vdW-DF2 single point on a slab in our DFT code, with a search for lower electronic states, 3 runs (139 to 145 atoms): 92 to 1,276 s each on 16 vCPUs (AMD EPYC, Intel Xeon).", "r²SCAN+rVV10 single point on a slab in our DFT code, with a search for lower electronic states, 2 runs (139 to 145 atoms): 423 to 1,041 s each on 16 vCPUs (AMD EPYC, Intel Xeon).", "optB88-vdW single point on a slab in our DFT code, with a search for lower electronic states, 2 runs (139 to 145 atoms): 122 to 456 s each on 16 vCPUs (AMD EPYC, Intel Xeon).", "RPBE single point on a slab in our DFT code, with a search for lower electronic states, 2 runs (139 to 145 atoms): 117 to 387 s each on 16 vCPUs (AMD EPYC, Intel Xeon).", "rev-vdW-DF2 force constants of an adsorbate by finite differences in our DFT code (145 atoms): 1,681 s on 16 vCPUs (AMD EPYC)."]}